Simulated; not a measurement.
{"formula": "C9H6N2O5", "space_group": "P-1", "property": "spin–orbit splittings at the band edges", "method": {"name": "r²SCAN with spin–orbit coupling", "program": "dft", "known_error": "In our tests on 11 semiconductors with no atom heavier than tellurium, r²SCAN's split-off energies were typically 5% under the measured ones (in Carrier and Wei, arXiv:cond-mat/0403409), while its gaps are usually too narrow, and its spin splittings have had only one test against measurement (Sakano et al., arXiv:1205.3005)."}, "notes": ["The bands, and so the gap, were made self-consistent with spin–orbit coupling, with no atom moved.", "The crystal has an inversion, which with time reversal keeps every level twofold, so no band's spins are split.", "Coordinates of k are in the reciprocal axes of the conventional cell.", "The remaining notes are on the crystal's structure and ground state.", "In a crystal of molecules, the gap in r²SCAN+rVV10 was typically 35 to 45% narrower than by G₀W₀ in our tests."], "values": {"r²SCAN_gap_without_the_coupling_eV": 2.17, "r²SCAN_gap_with_the_coupling_eV": 2.17, "valence_top_at": "near k = (0.29, −0.42, 0.46)", "conduction_bottom_at": "near k = (−0.5, 0.48, 0.02)", "valence_spin_splitting_meV": 0, "valence_spin_splitting_coefficient_α_eV_Å": 0, "conduction_spin_splitting_meV": 0, "conduction_spin_splitting_coefficient_α_eV_Å": 0}, "structure": {"cell": {"a": 5.192, "b": 8.554, "c": 10.281, "alpha": 109.78, "beta": 96.86, "gamma": 92.13}, "sites": [["C", "2i", 0.0214, 0.4223, 0.1824], ["C", "2i", 0.0218, 0.5517, 0.3147], ["C", "2i", 0.1038, 0.8138, 0.0019], ["C", "2i", 0.1076, 0.2718, 0.9736], ["C", "2i", 0.1582, 0.7176, 0.8696], ["C", "2i", 0.2019, 0.4737, 0.606], ["C", "2i", 0.2448, 0.2345, 0.8521], ["C", "2i", 0.2915, 0.0433, 0.6323], ["C", "2i", 0.3622, 0.7419, 0.7912], ["H", "2i", 0.2052, 0.9296, 0.0716], ["H", "2i", 0.2139, 0.9165, 0.5711], ["H", "2i", 0.2467, 0.1277, 0.5752], ["H", "2i", 0.3302, 0.5009, 0.0957], ["H", "2i", 0.5009, 0.0504, 0.6633], ["H", "2i", 0.5121, 0.6288, 0.6073], ["O", "2i", 0.1615, 0.0892, 0.7556], ["O", "2i", 0.176, 0.6741, 0.3666], ["O", "2i", 0.2216, 0.3691, 0.4928], ["O", "2i", 0.4149, 0.3307, 0.8415], ["O", "2i", 0.475, 0.1401, 0.1707], ["N", "2i", 0.1809, 0.414, 0.0858], ["N", "2i", 0.3672, 0.6141, 0.6636]], "relaxed_in": "r²SCAN+rVV10", "starting_structure": "a measured one from the Crystallography Open Database"}, "ground_state": {"method": "r²SCAN+rVV10", "program": "dft", "energy_above_hull_meV_per_atom": 219, "magnetic_order": "none"}, "notes_on_the_results": {"notes": ["Without the coupling, neither edge is a threefold level that lies clear of the other bands, so no split-off energy is given.", "The remaining notes are on the crystal's structure and ground state.", "Its volume ends 7% smaller than in the measured structure from which it began. The calculation leaves out thermal and zero-point expansion."]}, "run_times": {"this_property": ["r²SCAN single point, 2 runs (44 atoms): 4 s (30 k-points) and 9 s (96 k-points) on 16 vCPUs (AMD EPYC).", "r²SCAN single point with band energies, 2 runs (44 atoms, 30 k-points): 9 s (bands at 52 k-points) and 18 s (bands at 102 k-points) on 16 vCPUs.", "r²SCAN+SOC single point with band energies (44 atoms, 30 k-points, with a search for the band edges over many further k-points): 53 s on 16 vCPUs (AMD EPYC).", "Together these used 25 vCPU-minutes."]}}